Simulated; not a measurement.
{"formula": "Bi14Te13S8", "space_group": "R-3", "property": "relaxed structure and formation energy", "method": {"name": "r²SCAN+rVV10", "program": "dft", "known_error": "On layered crystals in our tests, it missed measured formation enthalpies by 0.08 eV per atom and volumes by 1.9% on average. Its competing phases and elements may have used any of our builds. Put on one zero, their energies agreed within 0.13 meV per atom in nine of ten, but about one magnetic run in fifty ended in another state."}, "notes": ["A learned potential took the relaxation's first steps, and DFT finished it. No distortion of lower symmetry was looked for, except any that an order of spins or orbitals brings, so the crystal may be unstable against one.", "The values with spin–orbit coupling rest on a further run, with no atom moved. All the others leave it out. In our tests on four compounds of Pb, formation energies lay 0.12 eV per atom below measured enthalpies on average without the coupling, and 0.03 below with it.", "The hull is built from a list of measured and predicted phases of these elements, in the same method. Most of those were relaxed by a learned potential and then loosely by DFT, which in a few left the potential's cell as it was.", "Without spin–orbit coupling, which lowers free atoms of Tl, Pb, Bi and Po, the cohesive energy is too high.", "A label such as Bi1 counts that element's sites, in the structure's order.", "The formation energy is relative to rhombohedral Bi, trigonal Te and orthorhombic S₈.", "Our list of phases has no other structure of this formula, so none was compared.", "Its band edges weren't searched for again with spin–orbit coupling, so its gap with that may be too wide. Its two gaps alone don't show whether spin–orbit coupling has inverted the bands.", "Without spin–orbit coupling, the gap in r²SCAN+rVV10 of a compound of Pb, Bi or Po can be far wider than the real one, as it is in PbTe and Bi₂Te₃.", "With spin–orbit coupling a gap in r²SCAN+rVV10 is usually too narrow, unless the bands are inverted, so it needn't be nearer the real one than the gap without."], "caution": "Some of these results are doubtful; see the notes after them.", "values": {"formation_energy_eV_per_atom": -0.33, "energy_above_hull_meV_per_atom": 17, "cohesive_energy_eV_per_atom": 2.98, "band_gap_eV": 0.63, "gap_is_direct": true, "least_direct_gap_eV": 0.63, "density_g_per_cm3": 7.23, "volume_Å3_per_atom": 31.78, "magnetic_order": "none", "formation_energy_with_spin_orbit_eV_per_atom": -0.239, "band_gap_with_spin_orbit_eV": 0.1, "least_direct_gap_with_spin_orbit_eV": 0.1, "dimensions_of_bonding": 2, "is_polar": false, "nearest_neighbours_Å": {"Bi–S": 2.74, "Bi–Te": 3.01}, "neighbours": {"Bi1": "3 Te at 3.04 Å and 3 S at 3.04 Å", "Bi2": "4 S (1 at 2.74, 1 at 2.96 and 2 at 3.00 Å) and 2 Te at 3.05 and 3.07 Å [BiS₄Te₂ octahedron, angles 84 to 93°]", "Bi3": "4 Te at 3.01 to 3.15 Å and 2 S at 3.06 and 3.08 Å [BiTe₄S₂ octahedron, angles 86 to 94°]", "Te1": "6 Bi at 3.15 Å", "Te2 and Te3": "3 Bi at 3.01 to 3.07 Å", "S1": "3 Bi at 2.74 Å", "S2": "6 Bi at 2.96 to 3.08 Å"}, "lowest_mixture_of_other_formulas": [{"formula": "Bi2Te2S", "space_group": "R-3m", "share_of_atoms": 0.929, "formation_energy_eV_per_atom": -0.339, "structure_is_from": "the Materials Project"}, {"formula": "Bi2S3", "space_group": "Pnma", "share_of_atoms": 0.071, "formation_energy_eV_per_atom": -0.454, "structure_is_from": "the Materials Project"}], "energy_above_that_mixture_meV_per_atom": 17}, "structure": {"cell": {"a": 11.206, "c": 30.682}, "sites": [["Bi", "6c", 0, 0, 0.3923], ["Bi", "18f", 0.0432, 0.2295, 0.2772], ["Bi", "18f", 0.052, 0.2475, 0.0613], ["Te", "3a", 0, 0, 0], ["Te", "18f", 0.0518, 0.2408, 0.8833], ["Te", "18f", 0.0618, 0.2426, 0.4509], ["S", "6c", 0, 0, 0.2323], ["S", "18f", 0.0419, 0.237, 0.666]], "relaxed_in": "r²SCAN+rVV10", "before_relaxation": {"source": "a calculated one from the Materials Project", "space_group": "R-3", "cell": {"a": 11.316, "c": 31.589}, "sites": [["Bi", "6c", 0, 0, 0.3909], ["Bi", "18f", 0.0426, 0.2291, 0.2781], ["Bi", "18f", 0.0526, 0.2485, 0.0595], ["Te", "3a", 0, 0, 0], ["Te", "18f", 0.0522, 0.2411, 0.886], ["Te", "18f", 0.0615, 0.2418, 0.4485], ["S", "6c", 0, 0, 0.2343], ["S", "18f", 0.0421, 0.2379, 0.6659]]}}, "notes_on_the_results": {"notes": ["With a gap as narrow as this crystal's, r²SCAN+rVV10 can put the wrong valley lowest, as it does in Ge.", "Through its 3 Te and 3 S, Bi1 shares edges with 9 Bi, and corners with 3 Bi (Bi–S–Bi 178°). Through its 2 Te and 4 S, Bi2 shares edges with 9 Bi, and corners with 3 Bi (Bi–S–Bi 176 to 179°). Through its 4 Te and 2 S, Bi3 shares edges with 9 Bi, and corners with 3 Bi (Bi–S/Te–Bi 176 to 180°).", "The strongest bonds, judged by their lengths, form layers, and the shortest contact between those is Te–Te at 3.87 Å.", "The relaxed crystal is itself among the listed phases, one from the Materials Project, and the Materials Project or the COD lists a sample in its space group.", "No moments survive from a start with parallel spins.", "The band gap is direct, at Γ."]}, "run_times": {"relaxation_and_ground_state": ["The learned potential PET-MAD, first guess at the structure, which DFT may not use (35 atoms): 8 s on 4 vCPUs (AMD EPYC).", "r²SCAN+rVV10 single point, 2 runs (35 atoms): 16 s (16 k-points) and 54 s (2×2×2 k-mesh, spin-polarised) on 4 vCPUs.", "r²SCAN+rVV10 relaxation (35 atoms, 16 k-points, 7 steps): 72 s on 4 vCPUs (Intel Xeon 6975P-C).", "r²SCAN+rVV10 relaxation (35 atoms, 50 k-points, 5 steps): 4 s on one H100 GPU.", "r²SCAN+rVV10 single point with band energies (35 atoms, 25 k-points, bands at 34 k-points): 4 s on one H100 GPU.", "r²SCAN+rVV10 single point with band energies (35 atoms, 25 k-points, bands at 3 k-points): 9 s on 16 vCPUs (AMD EPYC).", "r²SCAN+rVV10+SOC single point with band energies (35 atoms, 16 k-points, bands at 7 k-points): 4 s on one H100 GPU.", "Together these used 12 vCPU-minutes and 13 s of an H100."]}}